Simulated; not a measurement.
{"formula": "BiP3O9", "space_group": "P2_1/c", "property": "relaxed structure and formation energy", "method": {"name": "r²SCAN", "program": "dft", "known_error": "On oxides and halides in our tests, it missed measured formation enthalpies by 0.07 eV per atom and volumes by 1% on average. Its competing phases and elements may have used any of our builds. Put on one zero, their energies agreed within 0.13 meV per atom in nine of ten, but about one magnetic run in fifty ended in another state."}, "notes": ["A learned potential took the relaxation's first steps, and DFT finished it. No distortion of lower symmetry was looked for, except any that an order of spins or orbitals brings, so the crystal may be unstable against one.", "The values with spin–orbit coupling rest on a further run, with no atom moved. All the others leave it out. In our tests on four compounds of Pb, formation energies lay 0.12 eV per atom below measured enthalpies on average without the coupling, and 0.03 below with it.", "The hull is built from a list of measured and predicted phases of these elements, in the same method. Most of those were relaxed by a learned potential and then loosely by DFT, which in a few left the potential's cell as it was.", "Without spin–orbit coupling, which lowers free atoms of Tl, Pb, Bi and Po, the cohesive energy is too high.", "A label such as P1 counts that element's sites, in the structure's order.", "The formation energy is relative to rhombohedral Bi, black P (measured enthalpies usually start from red P or else from white P, which lies higher) and O₂ molecules.", "Our list of phases has no other structure of this formula, so none was compared.", "With spin–orbit coupling a gap in r²SCAN is usually too narrow, so it needn't be nearer the real one than the gap without."], "caution": "Some of these results are doubtful; see the notes after them.", "values": {"formation_energy_eV_per_atom": -2.166, "energy_above_hull_meV_per_atom": 0, "cohesive_energy_eV_per_atom": 5.09, "band_gap_eV": 5.34, "gap_is_direct": false, "least_direct_gap_eV": 5.36, "density_g_per_cm3": 4.31, "volume_Å3_per_atom": 13.2, "magnetic_order": "none", "formation_energy_with_spin_orbit_eV_per_atom": -2.119, "band_gap_with_spin_orbit_eV": 4.26, "least_direct_gap_with_spin_orbit_eV": 4.28, "dimensions_of_bonding": 3, "is_polar": false, "nearest_neighbours_Å": {"P–O": 1.48, "Bi–O": 2.24}, "neighbours": {"Bi": "7 O (6 at 2.24 to 2.43 and 1 at 2.77 Å)", "P1, P2 and P3": "4 O at 1.48 to 1.60 Å", "O1": "1 P at 1.50 Å and 2 Bi at 2.38 and 2.77 Å", "O2, O3 and O9": "2 P at 1.58 to 1.60 Å (133 to 140° apart)", "O4, O5, O6, O7 and O8": "1 P at 1.48 to 1.49 Å and 1 Bi at 2.24 to 2.43 Å (P–O–Bi 133 to 168°)"}, "lowest_mixture_of_other_formulas": [{"formula": "BiP5O14", "space_group": "Pnma", "share_of_atoms": 0.513, "formation_energy_eV_per_atom": -2.166, "structure_is_from": "the Materials Project"}, {"formula": "Bi2P4O13", "space_group": "C2/c", "share_of_atoms": 0.487, "formation_energy_eV_per_atom": -2.153, "structure_is_from": "the Materials Project"}], "energy_above_that_mixture_meV_per_atom": -6}, "measured": ["Measured at an unlisted temperature: a = 7.152 Å, b = 6.933 Å, c = 13.732 Å and β = 93.35° (Palkina and Jost, Acta Crystallographica B 31, 2281, 1975; COD 2106720). The relaxed volume is 1.0% larger. In the measured cell, the relaxed fractional coordinates put every atom within 0.06 Å of its measured place.", "Measured: volume 13.07 Å³/atom (diffraction)."], "structure": {"cell": {"a": 7.19, "b": 6.946, "c": 13.769, "beta": 93.43}, "sites": [["Bi", "4e", 0.242, 0.1366, 0.0677], ["P", "4e", 0.234, 0.6859, 0.3637], ["P", "4e", 0.2939, 0.1023, 0.3235], ["P", "4e", 0.2943, 0.6079, 0.1588], ["O", "4e", 0.0869, 0.6113, 0.4273], ["O", "4e", 0.189, 0.5946, 0.8428], ["O", "4e", 0.1978, 0.5866, 0.2602], ["O", "4e", 0.207, 0.0343, 0.5886], ["O", "4e", 0.2162, 0.1786, 0.228], ["O", "4e", 0.2838, 0.2312, 0.4083], ["O", "4e", 0.2981, 0.6863, 0.6307], ["O", "4e", 0.4299, 0.6596, 0.4032], ["O", "4e", 0.4991, 0.5302, 0.1898]], "relaxed_in": "r²SCAN", "before_relaxation": {"source": "a measured one from the Crystallography Open Database", "space_group": "P2_1/c", "cell": {"a": 7.152, "b": 6.933, "c": 13.732, "beta": 93.35}, "sites": [["Bi", "4e", 0.2425, 0.1363, 0.068], ["P", "4e", 0.232, 0.6848, 0.3635], ["P", "4e", 0.2934, 0.1006, 0.3235], ["P", "4e", 0.2934, 0.606, 0.1581], ["O", "4e", 0.0824, 0.6104, 0.4257], ["O", "4e", 0.1847, 0.5967, 0.8434], ["O", "4e", 0.1965, 0.5847, 0.2592], ["O", "4e", 0.203, 0.0398, 0.591], ["O", "4e", 0.2198, 0.1747, 0.2257], ["O", "4e", 0.2798, 0.2295, 0.4089], ["O", "4e", 0.2956, 0.689, 0.6304], ["O", "4e", 0.4299, 0.6563, 0.4041], ["O", "4e", 0.4989, 0.5276, 0.189]]}}, "notes_on_the_results": {"notes": ["Through its 7 O, Bi shares an edge with 1 Bi, and corners with 7 P. Through its 4 O, P1 shares corners with 3 Bi and 2 P (P–O–P 133 to 140°). Through their 4 O, P2 and P3 each share corners with 2 Bi and 2 P (P–O–P 133 to 140°).", "The relaxed crystal is itself among the listed phases, one from the Materials Project, and the Materials Project or the COD lists a sample in its space group.", "No moments survive from a start with parallel spins.", "The band gap is indirect, from the zone-boundary point k = (0.5, 0, 0) to a point near k = (0.5, 0.3, 0). At their nearest, the two edges' k-points lie 0.27 Å⁻¹ apart. The least direct gap lies at a point near k = (0.5, 0.25, 0). Here k is in the reciprocal axes of the conventional cell.", "Its band edges weren't searched for again with spin–orbit coupling, so its gap with that may be too wide.", "Without spin–orbit coupling, a wide gap in r²SCAN of an oxide of Bi is typically within about 10% of the measured edge of absorption."]}, "run_times": {"relaxation_and_ground_state": ["The learned potential PET-MAD, first guess at the structure, which DFT may not use (52 atoms): 14 s on 4 vCPUs (Intel Xeon).", "r²SCAN single point, 2 runs (52 atoms): 15 s (18 k-points, spin-polarised) and 24 s (64 k-points) on 16 vCPUs (AMD EPYC).", "r²SCAN single point (52 atoms, 8 k-points): 16 s on 4 vCPUs (AMD EPYC).", "r²SCAN relaxation (52 atoms, 18 k-points, 6 steps): 22 s on 16 vCPUs (AMD EPYC).", "r²SCAN single point with band energies, 2 runs (52 atoms, 18 k-points): 29 s (bands at 26 k-points) and 47 s (bands at 67 k-points) on 16 vCPUs (AMD EPYC).", "r²SCAN+SOC single point with band energies (52 atoms, 8 k-points, bands at 15 k-points): 43 s on 16 vCPUs (AMD EPYC).", "Together these used 50 vCPU-minutes."]}}